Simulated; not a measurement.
{"formula": "Mg6Rh2Au", "space_group": "P-3m1", "property": "Bader charges", "method": {"name": "r²SCAN, with Bader's analysis of the density", "program": "our DFT code", "known_error": "In our tests on over 100 crystals, our DFT code's and VASP's mean charges of an element differed by 0.01 e in the median, and by about 0.3 e at most, in perchlorates, where our DFT code's match a calculation with all the electrons."}, "notes": ["Sites are numbered by element in the order of the structure's list, and are given only where an element's atoms differ by 0.05 e or more.", "A Bader charge is not an oxidation state: in a salt it's usually smaller, and in an alloy it also counts how the atoms share the space.", "Our own script averages the atoms' charges, and gives any maximum of the density on a bond between two like atoms of a non-metal or metalloid to those atoms.", "Electrons between the atoms, as in an electride, count as an atom's unless the density has a maximum there.", "The values leave out spin–orbit coupling."], "values": {"mean_charges_e": {"Mg": 1.5, "Rh": -3.42, "Au": -2.14}, "charges_of_unlike_sites_e": {"Mg1": 1.48, "Mg2": 1.58, "Mg3": 1.43}, "mean_basin_volumes_Å3": {"Mg": 6.5, "Rh": 41.8, "Au": 31.3}}, "structure": {"cell": {"a": 4.562, "c": 8.534}, "sites": [["Mg", "2c", 0, 0, 0.3063], ["Mg", "2d", "1/3", "2/3", 0.0971], ["Mg", "2d", "1/3", "2/3", 0.4395], ["Rh", "2d", "1/3", "2/3", 0.7601], ["Au", "1a", 0, 0, 0]], "relaxed_in": "r²SCAN", "starting_structure": "a calculated one from the Alexandria database"}, "ground_state": {"method": "r²SCAN", "program": "our DFT code", "energy_above_hull_meV_per_atom": 65, "magnetic_order": "none"}, "run_times": {"this_property": ["Our DFT code, r²SCAN single point with Bader charges (9 atoms, 726 k-points): 41 s on 4 vCPUs (Intel Xeon)."]}}